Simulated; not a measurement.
{"formula": "EuAcPd4", "space_group": "F-43m", "property": "magnetic ground state among collinear orders", "method": {"name": "r²SCAN", "program": "dft", "known_error": "On compounds whose moments are Eu's in our tests, it told rightly whether a magnet has a net moment or is an antiferromagnet in 40 of 65, gave a net moment to 25 of the 51 antiferromagnets, and gave moments to all 6 that have no magnetic order."}, "notes": ["The moments are spins alone, and a site's is that within a sphere whose radius is about 0.4 of its atom's shortest bond.", "The values with spin–orbit coupling rest on a further run, with no atom moved and the spins started along c. All the others leave it out.", "r²SCAN puts Eu's filled 4f levels too high, which narrows the gap of a compound of divalent Eu or closes it, and its volume can be 5% too small.", "r²SCAN can choose the wrong magnetic order in a metal."], "caution": "Some of these results are doubtful; see the notes after them.", "structure": {"cell": {"a": 7.877}, "sites": [["Eu", "4a", 0, 0, 0], ["Ac", "4c", 0.25, 0.25, 0.25], ["Pd", "16e", 0.6254, 0.6254, 0.6254]], "relaxed_in": "r²SCAN", "starting_structure": "a calculated one from the Open Quantum Materials Database"}, "values": {"magnetic_order": "ferromagnetic", "kind_of_order_is_decided_in_this_method": true, "net_moment_μB_per_formula_unit": 7.21, "magnetisation_T": 0.69, "site_moments_μB": {"Eu": 6.87, "Ac": 0.06}, "spin_polarisation_at_fermi_level_percent": -6, "with_spin_orbit": {"sizes_of_spin_moments_μB": {"Eu": 6.82}, "net_spin_moment_μB_per_formula_unit": 7.16}, "without_it_on_the_same_k_points": {"sizes_of_spin_moments_μB": {"Eu": 6.87}, "net_spin_moment_μB_per_formula_unit": 7.21}, "list_of_orders": [{"order": "parallel spins", "energy_meV_per_magnetic_atom": 0}, {"order": "spins opposed in half of the Eu–Eu pairs at 5.57 Å", "energy_meV_per_magnetic_atom": 5.8}, {"order": "spins opposed in 2/3 of the Eu–Eu pairs at 5.57 Å", "energy_meV_per_magnetic_atom": 8.5}]}, "ground_state": {"method": "r²SCAN", "program": "dft", "energy_above_hull_meV_per_atom": 18}, "notes_on_the_results": {"notes": ["By their coarse meshes of k-points, the list's energies can be several meV off.", "The polarisation is averaged over about 0.1 eV, and is negative since it favours the minority spin.", "This is the lowest state found from three collinear starts. The list's distances and energies, per Eu, are from rougher runs with fewer k-points, on the structure relaxed from parallel spins. With the full k-points, and relaxed only where that promised a gain, the best other state lies 4.3 meV per Eu higher.", "Spin–orbit coupling takes the ground state's density of states at the Fermi level from 0.65 to 0.80 per eV per atom. So large a change may come from a sharp peak, and is then unreliable."]}}